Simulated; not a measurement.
{"formula": "NiRhO4", "space_group": "I4_1md", "property": "relaxed structure and formation energy", "method": {"name": "r²SCAN+U (U = 2.4 eV on Ni)", "program": "dft", "known_error": "On oxides and halides with a U in our tests, it missed measured formation enthalpies by 0.03 eV per atom and volumes by 1% on average. Its competing phases and elements may have used any of our builds. Put on one zero, their energies agreed within 0.13 meV per atom in nine of ten, but about one magnetic run in fifty ended in another state."}, "notes": ["A learned potential took the relaxation's first steps, and DFT finished it. No distortion of lower symmetry was looked for, except any that an order of spins or orbitals brings, so the crystal may be unstable against one.", "The hull is built from a list of measured and predicted phases of these elements, in the same method. Most of those were relaxed by a learned potential and then loosely by DFT, which in a few left the potential's cell as it was.", "The energies of the metals with a U, and of O₂, F₂ and Cl₂, each have a shift that is fitted to measured formation enthalpies.", "The states at the Fermi level are averaged over about 0.1 eV.", "A label such as O1 counts that element's sites, in the structure's order.", "The formation energy is relative to Ni's fitted energy, fcc Rh and O₂'s fitted energy.", "Our list of phases has no other structure of this formula, so none was compared.", "r²SCAN+U can choose the wrong magnetic order, or give one to a crystal that really has none."], "caution": "Some of these results are doubtful; see the notes after them.", "structure": {"cell": {"a": 6.234, "c": 6.061}, "sites": [["Ni", "4a", 0, 0, 0], ["Rh", "4a", 0, 0, 0.4926], ["O", "8b", 0, 0.1958, 0.7437], ["O", "8b", 0, 0.197, 0.2452]], "relaxed_in": "r²SCAN+U (U = 2.4 eV on Ni)", "before_relaxation": {"source": "a calculated one from the Alexandria database", "space_group": "I4_1md", "cell": {"a": 6.36, "c": 6.183}, "sites": [["Ni", "4a", 0, 0, 0], ["Rh", "4a", 0, 0, 0.4883], ["O", "8b", 0, 0.1956, 0.7392], ["O", "8b", 0, 0.1971, 0.2477]]}}, "values": {"formation_energy_eV_per_atom": -0.861, "energy_above_hull_meV_per_atom": 83, "band_gap_eV": 0.0, "states_at_fermi_level_per_eV_per_atom": 0.47, "unenhanced_sommerfeld_coefficient_mJ_per_K2_per_mol_of_atoms": 1.12, "density_g_per_cm3": 6.36, "volume_Å3_per_atom": 9.81, "magnetic_order": "ferromagnetic", "kind_of_order_is_decided_in_this_method": true, "net_moment_μB_per_formula_unit": 0.77, "dimensions_of_bonding": 3, "is_polar": true, "nearest_neighbours_Å": {"Ni–O": 1.89, "Rh–O": 1.9}, "neighbours": {"Ni": "6 O (2 at 1.89, 2 at 1.93 and 2 at 1.98 Å) [NiO₆ octahedron, angles 76 to 102°]", "Rh": "6 O (2 at 1.90, 2 at 1.94 and 2 at 1.95 Å) [RhO₆ octahedron, angles 77 to 102°]", "O1": "2 Rh at 1.90 and 1.95 Å and 1 Ni at 1.98 Å", "O2": "2 Ni at 1.89 and 1.93 Å and 1 Rh at 1.94 Å"}, "shortest_distances_of_other_pairs_Å": {"Ni–Rh": 2.99, "Ni–Ni": 3.47, "Rh–Rh": 3.47}, "lowest_mixture_of_other_formulas": [{"formula": "RhO2", "space_group": "P4_2/mnm", "share_of_atoms": 0.5, "formation_energy_eV_per_atom": -1.055, "structure_is_from": "the Materials Project"}, {"formula": "Ni7O8", "space_group": "Fm-3m", "share_of_atoms": 0.357, "formation_energy_eV_per_atom": -1.166, "structure_is_from": "our own calculations"}, {"formula": "O2", "share_of_atoms": 0.143}], "energy_above_that_mixture_meV_per_atom": 83}, "notes_on_the_results": {"notes": ["Through its 6 O, Ni shares edges with 2 Rh, and corners with 4 Ni (Ni–O–Ni 130°) and 4 Rh. Through its 6 O, Rh shares edges with 2 Ni, and corners with 4 Ni and 4 Rh (Rh–O–Rh 129°).", "Occupations of the d shells' natural orbitals, out of 1 for each spin, with U = 2.4 eV on Ni: Ni, majority 0.99 × 2, 0.98, 0.91, 0.78 and minority 0.99 × 2, 0.98, 0.29, 0.22.", "The electrons with a U may settle in several states, and this is the lowest that a search found in this cell.", "The crystal comes out as a metal with its U, which suits insulators: a U favours moments, and an order of charges or orbitals that would open a gap can be missed."]}, "run_times": {"relaxation_and_ground_state": ["The learned potential PET-OMat, first guess at the structure, which DFT may not use (12 atoms): 12 s on 4 vCPUs (AMD EPYC).", "r²SCAN+U single point, 10 runs (12 atoms): from 7 s (45 k-points, spin-polarised, light settings) to 24 s (6×6×6 k-mesh, spin-polarised, light settings) on 4 vCPUs (AMD EPYC), summing to 2.2 min.", "r²SCAN+U single point, 10 runs (spin-polarised): from 16 s (12 atoms, 9×9×9 k-mesh) to 87 s (24 atoms, 384 k-points) on 16 vCPUs (AMD EPYC), summing to 5.0 min.", "r²SCAN+U search for the lowest filling of the orbitals, 3 runs (12 atoms, 3×3×3 k-mesh, spin-polarised, light settings): 10 to 63 s each on 4 vCPUs (AMD EPYC), summing to 90 s.", "r²SCAN+U relaxation, 4 runs (spin-polarised): from 20 s (12 atoms, 7×7×7 k-mesh, 6 steps) to 66 s (24 atoms, 144 k-points, 6 steps) on 16 vCPUs (AMD EPYC), summing to 2.8 min.", "r²SCAN+U single point (12 atoms, 6×6×6 k-mesh, spin-polarised, light settings): 3.6 min on 4 vCPUs (AMD EPYC).", "r²SCAN+U single point (24 atoms, 108 k-points, spin-polarised, light settings): 52 s on 16 vCPUs (AMD EPYC).", "r²SCAN+U single point with band energies (12 atoms, 768 k-points, bands at 163 k-points, spin-polarised): 20 s on 16 vCPUs (AMD EPYC).", "Together these used 2.9 vCPU-hours."]}}